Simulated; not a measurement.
{"formula": "KCuZrTeS2", "space_group": "Cmcm", "property": "relaxed structure and formation energy", "method": {"name": "r²SCAN+rVV10", "program": "dft"}, "notes": ["A learned potential took the relaxation's first steps, and DFT finished it. No distortion of lower symmetry was looked for, except any that an order of spins or orbitals brings, so the crystal may be unstable against one.", "The values with spin–orbit coupling rest on a further run, with no atom moved. All the others leave it out.", "The hull is built from a list of measured and predicted phases of these elements, in the same method. Most of those were relaxed by a learned potential and then loosely by DFT, which in a few left the potential's cell as it was.", "In our tests the cohesive energies of 22 transition metals missed by 0.4 eV per atom on average, and a compound carries its elements' errors in proportion.", "Our list of phases has no other structure of this formula, so none was compared.", "r²SCAN+rVV10 puts Cu's and Ag's filled d levels too high, so such a compound's gap is typically 0.6 to 1.1 eV too narrow, and can close."], "caution": "Some of these results are doubtful; see the notes after them.", "values": {"formation_energy_eV_per_atom": -1.278, "energy_above_hull_meV_per_atom": 37, "cohesive_energy_eV_per_atom": 4.56, "band_gap_eV": 0.0, "states_at_fermi_level_per_eV_per_atom": 0.06, "unenhanced_sommerfeld_coefficient_mJ_per_K2_per_mol_of_atoms": 0.14, "density_g_per_cm3": 4.25, "volume_Å3_per_atom": 25.09, "magnetic_order": "none", "formation_energy_with_spin_orbit_eV_per_atom": -1.276, "band_gap_with_spin_orbit_eV": 0.0, "states_at_fermi_level_with_spin_orbit_per_eV_per_atom": 0.08, "dimensions_of_bonding": 3, "is_polar": false, "nearest_neighbours_Å": {"Cu–S": 2.27, "Cu–Te": 2.58, "Zr–S": 2.59, "K–S": 3.18}, "neighbours": {"K": "4 S at 3.18 Å and 2 Te at 3.46 Å [distorted KS₄Te₂ trigonal prism]", "Cu": "2 S at 2.27 Å (112° apart), 2 Te at 2.58 Å and 4 Zr at 3.23 Å [CuS₂Te₂ tetrahedron, angles 95 to 112°]", "Zr": "4 S at 2.59 Å, 2 Te at 2.94 Å and 4 Cu at 3.23 Å [ZrS₄Te₂ octahedron, angles 85 to 95°]", "Te": "2 Cu at 2.58 Å (95° apart), 2 Zr at 2.94 Å and 2 K at 3.46 Å", "S": "1 Cu at 2.27 Å, 2 Zr at 2.59 Å and 2 K at 3.18 Å"}, "shortest_distances_of_other_pairs_Å": {"K–Cu": 3.55, "K–K": 3.82, "Cu–Cu": 3.82, "Zr–Zr": 3.82}, "lowest_mixture_of_other_formulas": [{"formula": "KCuZrS3", "space_group": "Cmcm", "share_of_atoms": 0.667, "formation_energy_eV_per_atom": -1.502, "structure_is_from": "the Materials Project"}, {"formula": "KCuZrTe3", "space_group": "P2_1/m", "share_of_atoms": 0.333, "formation_energy_eV_per_atom": -0.944, "structure_is_from": "Alexandria"}], "energy_above_that_mixture_meV_per_atom": 37}, "structure": {"cell": {"a": 3.822, "b": 15.226, "c": 10.348}, "sites": [["K", "4c", 0, 0.2182, 0.25], ["Cu", "4c", 0, 0.5218, 0.25], ["Zr", "4a", 0, 0, 0], ["Te", "4c", 0, 0.9078, 0.25], ["S", "8f", 0, 0.3946, 0.5684]], "relaxed_in": "r²SCAN+rVV10", "before_relaxation": {"source": "a calculated one from the Open Quantum Materials Database", "space_group": "Cmcm", "cell": {"a": 3.831, "b": 15.553, "c": 10.398}, "sites": [["K", "4c", 0, 0.2187, 0.25], ["Cu", "4c", 0, 0.5227, 0.25], ["Zr", "4a", 0, 0, 0], ["Te", "4c", 0, 0.9085, 0.25], ["S", "8f", 0, 0.3954, 0.5675]]}}, "notes_on_the_results": {"notes": ["The states at the Fermi level are averaged over about 0.1 eV. Its bands overlap so little that this average may be what gives it most of them, so they and the Sommerfeld coefficient are only rough.", "Through its 2 Te and 2 S, Cu shares edges with 4 Zr, and corners with 2 Cu (Cu–Te–Cu 95°). Through its 2 Te and 4 S, Zr shares edges with 4 Cu and 2 Zr, and corners with 2 Zr (Zr–Te–Zr 123°). That count leaves out K.", "The formation energy is relative to bcc K, fcc Cu, ω-Zr (lower in r²SCAN+rVV10 than its usual form), trigonal Te and orthorhombic S₈.", "No lower state came from starting with parallel spins.", "Any gap is under 0.05 eV, as the valence and conduction bands touch or nearly do.", "With spin–orbit coupling it has no gap, as the valence and conduction bands touch. Without it there is none, as they touch."], "on_the_method": {"known_error": "On compounds with a large volume per atom in our tests, it missed measured formation enthalpies by 0.06 eV per atom and volumes by 1.7% on average. Its competing phases and elements may have used any of our builds. Put on one zero, their energies agreed within 0.13 meV per atom in nine of ten, but about one magnetic run in fifty ended in another state."}}, "run_times": {"relaxation_and_ground_state": ["The learned potential PET-MAD, first guess at the structure, which DFT may not use (12 atoms): 13 s on 4 vCPUs (AMD EPYC).", "r²SCAN+rVV10 single point, 2 runs (12 atoms): 15 s (120 k-points, light settings) and 48 s (48 k-points, spin-polarised) on 4 vCPUs (Intel Xeon).", "r²SCAN+rVV10 single point, 3 runs (12 atoms): from 8 s (120 k-points, spin-polarised, light settings) to 20 s (320 k-points) on 16 vCPUs, summing to 39 s.", "r²SCAN+rVV10 relaxation (12 atoms, 120 k-points, 6 steps): 17 s on 16 vCPUs (Intel Xeon).", "r²SCAN+rVV10 single point with band energies, 3 runs (12 atoms, 144 k-points): from 15 s (bands at 19 k-points) to 29 s (bands at 444 k-points) on 16 vCPUs (Intel Xeon), summing to 64 s.", "r²SCAN+rVV10 single point with density of states (12 atoms, 81 k-points, 648-point k-mesh for the density of states): 20 s on 16 vCPUs (Intel Xeon).", "r²SCAN+rVV10+SOC single point with density of states (12 atoms, 81 k-points, 648-point k-mesh for the density of states): 3.7 min on 16 vCPUs (Intel Xeon).", "r²SCAN+rVV10+SOC single point with band energies (12 atoms, 81 k-points, bands at 14 k-points): 23 s on 16 vCPUs (Intel Xeon).", "Together these used 1.8 vCPU-hours."]}}